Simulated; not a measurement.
{"step": "SiH2I2* → SiH2I* + I*", "covered_by": "Mo*, 24 in the cell, or 19.4 a nm²", "face": "tetragonal MoSi₂(112)", "about": "Part of a network of reactions for the thermal atomic layer deposition of MoSi2 on itself. The slab was cut from the crystal at rev-vdW-DF2's lattice (a = 3.215, c = 7.867 Å), and is 8.3 Å thick, with its lowest 57% of atoms held and Si outermost. In rev-vdW-DF2 it had the lowest surface energy of 19 endings of 9 low-index faces that aren't polar, each in its smallest cell, at chemical potentials midway between those of the film's equilibria with its two neighbouring solids. In rev-vdW-DF2's tests of this slab with Cl, CO and an adatom, a finer k-mesh than the energies' moved an energy of adsorption by up to 0.02 eV (1.8%), a wider cell (where the site was the same) by 0.03 eV (2.3%), and more held layers by 0.09 eV (7.4%), where the percentages are of those energies' mean size. Its outer atoms shift off their symmetric places, in patterns that lie within 0.02 eV a cell of one another. The film is taken to be this form of the crystal, though it may grow in another, or be amorphous.", "method": "Plane-wave PAW DFT in our DFT code. rev-vdW-DF2 made the structures and vibrations, from starts that learned potentials proposed, and r²SCAN+rVV10, optB88-vdW and RPBE are single points on those structures. optB88-vdW is close kin to rev-vdW-DF2, so their agreement shows little. RPBE has no dispersion, so it binds large fragments too weakly, to the slab and to each other. A star marks what is adsorbed. Energies are electronic, with no zero-point energy unless they say so. PET-MAD ran with D3 dispersion. The slab is Mo24Si60, with its lowest 48 atoms held, in a cell of 1.24 nm² by 30 Å, with a dipole correction. Its k-mesh is 2×2 shifted for structures and 3×3 for energies, which are extrapolated from a Gaussian smearing of 0.2 eV. Each energy had a search for lower electronic states. rev-vdW-DF2's also tested for a magnet, and the other methods have spin only where it found one. In a bond or a structure the slab's atoms are marked (s) and the layer's (l), and z is from the slab's highest atom under the layer alone. Atoms count as bonded within 1.22 times the sum of their covalent radii plus 0.1 Å, and hollows of different stacking aren't told apart. Wavenumbers are with the slab held still, so by the reduced mass the stretch of a bond to one of its atoms is too low, by up to about half where that atom is much the lighter. The layer is held still too, so the stretch of a heavy atom's bond to one of its light atoms can be several times too low. The layer serves as the surface. Its atoms stay near their places in the lowest arrangement found in which all touch the slab, and none of the slab's moves by over about 1.8 Å. Each energy is taken against that layer alone. Whatever the equation names is added to the whole layer. Whether such a layer would form, or last at a process's temperature, isn't tested here. Each reactant and product is at its lowest found, in a cell of its own with the whole layer. But SiH2I2* was sought by landing the free molecule, so a lower form may lie behind a barrier. A path may pass through such a form, and the values still count from the given one.", "the_layer_alone_in_rev-vdW-DF2": {"copies_by_their_bonds": {"Mo to 1 Si": 9, "Mo to 2 Mo and 5 Si": 6, "Mo to 1 Mo and 2 Si": 3, "Mo to 1 Mo and 3 Si": 3, "Mo to 2 Si": 3}, "contacts_of_bonding_length_between_copies": {"Mo–Mo": 73}}, "search": "The learned potential PET-MAD began 18 scans and 40 guesses with the bonds half made, and refined the lowest. DFT tried 1 of its lowest paths, and a lower one may exist. Moves between sites are taken to be faster than the step.", "known_errors": ["Against 15 barriers of small molecules on Ru, Rh, Ir and NiAl, derived from measurements (three are those of functionals that match molecular beams, one of them RPBE), the mean absolute error was 0.41 eV (46% of the mean size) in rev-vdW-DF2, 0.50 (55%) in r²SCAN+rVV10, 0.35 (39%) in optB88-vdW and 0.16 (18%) in RPBE. On average rev-vdW-DF2 put the 7 from the gas 0.56 eV (77%) too low, the 5 splittings on the surface 0.29 eV (31%) too low and the 3 recombinations 0.28 eV (22%) too high. In rev-vdW-DF2, 29 differences between them of over 0.2 eV (0.87 on average) were 58% off, and 86% had the right sign. So rev-vdW-DF2 missed our pass mark (0.2 eV and 25%, with differences under 50% off and 85% right in sign). RPBE met it. Trends between faces are barely tested. No measured case had a halogen, a precursor or a large ligand, or was on Mo or a silicide.", "That check is of clean faces. Among spectators only two values were checked, water's binding among O on Ru and CO's barrier to burning among O on Rh (with 0.44 of a layer, against the measured 0.5), and the mean absolute error was 0.18 eV (20% of the mean size) in rev-vdW-DF2, 0.33 (37%) in r²SCAN+rVV10, 0.18 (21%) in optB88-vdW and 0.27 (30%) in RPBE. These are too few for a pass.", "A lower arrangement may exist. A fragment that is no step's reactant has seldom had such a start.", "Of 161 random states and tops on covered faces, a search twice as long from another seed found one lower by over 0.1 eV for 29 (18%), by 1.12 eV at most, and only a higher one for 25. It found one for 1 of the 2 that had none.", "In 14 random cases with no spin in the narrower cells, VASP's r²SCAN+rVV10 gave the saddles' heights over their two ends within 0.008 eV of this program's on average (1.0% of their mean size), and 0.04 eV at worst."], "outcome": "On the lowest proposed path DFT couldn't converge this step's saddle, so the barrier is only an estimate, which may be too high or too low. The top is no stationary point: DFT relaxed it with its reacting coordinates held where PET-MAD's path was highest, and with springs on any other bond within the adsorbate that was about to part. Its distances from the slab were held too, as a first relaxation slid away from that point or was otherwise unsound. ", "top_above_the_free_molecule_eV": {"clean": {"rev-vdW-DF2": -0.46, "r²SCAN+rVV10": -0.43, "optB88-vdW": -0.48, "RPBE": 0.36}}, "top_above_the_products_eV": {"clean": {"rev-vdW-DF2": 1.51, "r²SCAN+rVV10": 1.69, "optB88-vdW": 1.58, "RPBE": 1.55}}, "in_rev-vdW-DF2": {"apart": {"I*": "I to 3 Mo", "SiH2I*": "Si to 4 Mo; H to 1 Mo (×2); I to 1 Mo"}, "at_the_top": {"bonds_to_the_slab_Å": {"I1–Mo(l)": [2.84], "I5–Mo(l)": [2.83]}, "own_bonds_Å": {"I1–Si2": 2.52, "Si2–H3": 1.5, "Si2–H4": 1.5, "Si2–I5": 2.5}, "bader_charge_e": -0.11, "bader_charges_e": {"I1": -0.41, "Si2": 1.99, "H3": -0.63, "H4": -0.63, "I5": -0.43}, "work_function_eV": {"the_layer_alone": 4.26, "with_it": 3.62}, "wavenumbers_cm-1": "6 21 29 48 72 86 92 237 317 360 584 685 769 2040 2105", "structure_Å": "I1 0.00 0.00 5.23; Si2 0.31 -2.40 5.95; H3 -0.60 -3.21 5.08; H4 0.04 -2.50 7.43; I5 2.61 -3.29 5.57; Mo(l) -0.17 -0.69 2.48; Mo(l) 2.39 -3.36 2.76"}}, "notes": ["SiH2I2* has no energy on this layer, as no state was found in which both stay whole.", "Past the top further bonds part, to give SiH* + H* + 2 I*, so the path doesn't end at the equation's products."], "doubts": ["Some of these results are doubtful; see the notes after them."], "notes_on_the_results": {"doubts": ["I* moves distant atoms of the slab or the layer by up to 0.92 Å, so its energy may include a change of the face itself.", "SiH2I* moves distant atoms of the slab or the layer by up to 1.27 Å, so its energy may include a change of the face itself.", "In rev-vdW-DF2 2 of 5 starts of SiH2I* didn't stay as they were. The lowest of those became 2 H* + I* + Si*, 3.18 eV below the given state, which may be short-lived."]}, "run_times": ["a search for a fragment's layers with the learned potential PET-MAD (112 atoms): 2,851 s on 16 vCPUs (AMD EPYC).", "anneals by molecular dynamics, and relaxations with a learned potential, and not DFT (108 atoms): 99 s on one shared H100.", "relaxations with a learned potential, and not DFT (108 atoms): 1 s on one shared H100.", "rev-vdW-DF2 relaxation of a slab in our DFT code, 4 runs (108 atoms): 120 to 332 s each on 16 vCPUs (AMD EPYC).", "rev-vdW-DF2 single point on a slab in our DFT code, with a search for lower electronic states, 4 runs (108 to 113 atoms): 24 to 600 s each on 16 vCPUs (AMD EPYC, Intel Xeon).", "a search for a fragment's poses with the learned potential PET-MAD (113 atoms): 2,385 s on 16 vCPUs (Intel Xeon).", "a search for a step's saddles with the learned potential PET-MAD (113 atoms): 4,138 s on 16 vCPUs (Intel Xeon).", "rev-vdW-DF2 search for a saddle and its ends in our DFT code, with the learned potential PET-MAD choosing the steps (113 atoms): 3,301 s on 16 vCPUs (AMD EPYC).", "r²SCAN+rVV10 single point on a slab in our DFT code, with a search for lower electronic states, 2 runs (108 to 113 atoms): 282 to 342 s each on 16 vCPUs (AMD EPYC, Intel Xeon).", "optB88-vdW single point on a slab in our DFT code, with a search for lower electronic states, 2 runs (108 to 113 atoms): 53 to 75 s each on 16 vCPUs (AMD EPYC).", "RPBE single point on a slab in our DFT code, with a search for lower electronic states, 2 runs (108 to 113 atoms): 80 to 169 s each on 16 vCPUs (AMD EPYC, Intel Xeon).", "rev-vdW-DF2 relaxation of a held top in our DFT code, with the learned potential PET-MAD choosing the steps (113 atoms): 234 s on 16 vCPUs (Intel Xeon).", "rev-vdW-DF2 force constants of an adsorbate by finite differences in our DFT code (113 atoms): 678 s on 16 vCPUs (AMD EPYC)."]}